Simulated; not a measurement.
{"formula": "MgCu3", "space_group": "Pm-3m", "property": "orbital make-up of the electronic states", "method": {"name": "r²SCAN, with Löwdin's projections of the states", "program": "our DFT code", "known_error": "In our tests on 61 crystals, our DFT code and VASP agreed within 0.05 eV on a centre and 1 point on a share nine times in ten, but another choice of orbitals often changes a share by 10 to 60% of itself, and typically moves a centre by 0.1 eV, or by 0.3 for an early metal's d and 0.7 for a metal's p."}, "notes": ["Our DFT code projects the states on free atoms' orbitals, made orthogonal by Löwdin's method, and our own script averages over energy, so counts and shares are approximate.", "A shell's centre is the mean energy of the middle 80% of its filled states, over all its element's atoms, and its marks are the means around their 10% and 90% points. Its count includes its share of the bonds, so a formally empty shell has one too.", "Energies are from the Fermi level, and states are counted down to −12 eV. A shell may have gaps between its marks, so its centre is a mean and needn't be a level. Weight in a distant band can pull a mark far out, and the centre too.", "Densities of states are of both spins, and are converged to about 5%, except beside narrow peaks and in dips. Those at the Fermi level are averaged over about 0.1 eV, so beside a steep edge they take in its tail."], "caution": "Some of these results are doubtful; see the notes after them.", "values": {"filled_shells": {"Cu 3d": {"electrons_per_atom": 9.8, "centre_eV": -3.2, "lower_mark_eV": -4.3, "upper_mark_eV": -2.2}}, "states_at_the_fermi_level_per_eV_per_atom": 0.3, "mean_states_per_eV_per_atom_in_ranges_from_the_fermi_level": {"−1.5 to 0 eV": 0.28, "−0.3 to 0 eV": 0.32, "0 to 0.3 eV": 0.29, "0 to 1.5 eV": 0.27}, "shares_at_the_fermi_level_percent": {"Cu 3d": 23, "the rest": 77}, "states_at_the_fermi_level_per_eV_per_atom_of_its_element": {"Cu 3d": 0.091}}, "structure": {"cell": {"a": 3.725}, "sites": [["Mg", "1a", 0, 0, 0], ["Cu", "3c", 0, 0.5, 0.5]], "relaxed_in": "r²SCAN", "starting_structure": "a calculated one from the Open Quantum Materials Database"}, "ground_state": {"method": "r²SCAN", "program": "our DFT code", "energy_above_hull_meV_per_atom": 71, "magnetic_order": "none"}, "notes_on_the_results": {"notes": ["Within 1.5 eV of the Fermi level the density of states, per eV and atom and averaged over about 0.1 eV, is highest (0.37) at −0.65 eV. Within 1.5 eV of the Fermi level it is lowest (0.17) at −1.05 eV.", "The rest of the states lies in shells that aren't named, such as most elements' outer s, or in no orbital, as between the atoms. At the Fermi level it is so large that the named shells are a poor description. Most metals' empty p shells aren't projected on, so their neighbours' counts and shares take in part of that weight.", "The remaining notes are on the crystal's structure and ground state.", "Another structure of this formula, one built by analogy with a form of MgAu₃, in space group P6_3/mmc, lies 14 meV per atom below the crystal."]}, "run_times": {"this_property": ["Our DFT code, r²SCAN single point with density of states (4 atoms, 10×10×10 k-mesh, 18×18×18 k-mesh for the density of states): 20 s on 4 vCPUs (Intel Xeon)."]}}